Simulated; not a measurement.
{"formula": "Sc3MgCu4", "space_group": "R-3m", "property": "electric field gradients and quadrupole couplings", "method": {"name": "r²SCAN", "program": "dft", "known_error": "In our tests on 74 crystals, 83 quadrupole couplings of various elements lay typically 10% from the measured ones, and within 25% four times in five, though small ones can be far off."}, "notes": ["The gradients are for atoms at rest. Vzz is the tensor's principal value of largest size. A coupling is the size of eQVzz/h, for the isotope's tabulated quadrupole moment Q (Stone, IAEA, INDC(NDS)-0833, 2021). A site's number counts its element's sites in the structure's order."], "caution": "Some of these results are doubtful; see the notes after them.", "values": {"sites": {"Sc1": {"Vzz_1e21_V_per_m2": -0.69, "asymmetry": 0.0, "isotope": "45Sc", "quadrupole_coupling_size_MHz": 3.66, "highest_NQR_line_MHz": 0.784}, "Sc2": {"Vzz_1e21_V_per_m2": -0.04}, "Mg": {"Vzz_1e21_V_per_m2": 0.36, "asymmetry": 0.0, "isotope": "25Mg", "quadrupole_coupling_size_MHz": 1.73, "highest_NQR_line_MHz": 0.52}, "Cu1": {"Vzz_1e21_V_per_m2": 0.05, "asymmetry": 0.0, "Vzz_axis": "along c (towards a neighbouring Sc)", "isotope": "63Cu", "quadrupole_coupling_size_MHz": 0.247, "highest_NQR_line_MHz": 0.123}, "Cu2": {"Vzz_1e21_V_per_m2": -0.53, "asymmetry": 0.0, "Vzz_axis": "along c (along its bonds to Mg and Sc)", "isotope": "63Cu", "quadrupole_coupling_size_MHz": 2.83, "highest_NQR_line_MHz": 1.41}}}, "structure": {"cell": {"a": 4.531, "c": 22.306}, "sites": [["Sc", "3a", 0, 0, 0], ["Sc", "6c", 0, 0, 0.2474], ["Mg", "3b", 0, 0, 0.5], ["Cu", "6c", 0, 0, 0.1236], ["Cu", "6c", 0, 0, 0.3739]], "relaxed_in": "r²SCAN", "starting_structure": "a calculated one from the Alexandria database"}, "ground_state": {"method": "r²SCAN", "program": "dft", "energy_above_hull_meV_per_atom": 8, "magnetic_order": "none"}, "notes_on_the_results": {"notes": ["At Cu1, a coarser mesh of k-points changes the gradient by 44%.", "By Löwdin's projections, Cu1's d orbitals hold 9.73 electrons, and dxy + dx²−y² − (dxz + dyz)/2 − dz² is +0.02, with z along the axis of Vzz; Cu2's d orbitals hold 9.70 electrons, and dxy + dx²−y² − (dxz + dyz)/2 − dz² is −0.01, with z along the axis of Vzz. These counts move charge from anions to cations, so they compare only between sites with like neighbours, and to about 0.03 electron. A positive imbalance makes Vzz more positive, but uneven p orbitals, which aren't counted, often outweigh it.", "At Sc1, Sc2 and Mg, a coarser mesh of k-points may change the gradient by up to a quarter, or by 0.04 × 10²¹ V/m² where it is small.", "At Sc2 the asymmetry comes out as 0.00, and 45Sc's coupling and highest NQR line as 0.199 and 0.043 MHz. Only Vzz is given as a value, and it shows only that the gradient is near zero, since in a metal so small a one may be mostly the k-mesh's noise."]}, "run_times": {"this_property": ["r²SCAN single point with electric field gradients (8 atoms, 2,916 k-points): 16 s on 16 vCPUs (AMD EPYC).", "r²SCAN single point with electric field gradients (8 atoms, 1,372 k-points): 29 s on 4 vCPUs (AMD EPYC).", "r²SCAN single point (8 atoms, 864 k-points): 26 s on 4 vCPUs (AMD EPYC).", "Together these used 7.9 vCPU-minutes."]}}